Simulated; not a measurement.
{"formula": "U2AsN2", "space_group": "P-3m1", "property": "relaxed structure and formation energy", "method": {"name": "r²SCAN", "program": "dft", "known_error": "On compounds of Pa to Cm in our tests, with or without rVV10, it missed over 50 measured formation enthalpies by 0.07 to 0.08 eV per atom and 147 volumes by 2.2% on average."}, "notes": ["A learned potential took the relaxation's first steps, and DFT finished it. No distortion of lower symmetry was looked for, except any that an order of spins or orbitals brings, so the crystal may be unstable against one.", "The values with spin–orbit coupling rest on a further run, with no atom moved and the spins started along c. All the others leave it out. With Pa to Cm we haven't tested the coupling's effect on the formation energy against measurement, and it can differ much between functionals and between programs.", "The hull is built from a list of measured and predicted phases of these elements, in the same method. Most of those were relaxed by a learned potential and then loosely by DFT, which in a few left the potential's cell as it was.", "In our tests the cohesive energies of Th to Cm missed by up to 1 eV per atom.", "The states at the Fermi level are averaged over about 0.1 eV.", "The formation energy is relative to α-U, black As (not its usual form) and N₂ molecules.", "A partly filled 5f shell has several states in r²SCAN, and a calculation can end in one that is up to 0.1 eV per atom above the lowest, with another gap and another ranking of the magnetic orders. In our tests, r²SCAN's volumes for metals with moments on uranium ran from 4% too small to 7% too large. In our tests against measurement, r²SCAN bound U₂N₃ too strongly, by 0.12 to 0.15 eV per atom, though it had UN's formation energy right.", "The moments on uranium are the spins alone, without the orbital moment, which opposes the spin and is usually as large or larger. The real moments on uranium, and their order, may be quite different, and in many such metals they vanish.", "Uranium has no stable isotope, so this crystal is radioactive.", "DFT can miss strong correlation in the 5f bands of uranium, so the real states at the Fermi level may be quite different.", "r²SCAN can give a metal moments that are too large, or that the real one lacks, and can choose the wrong order."], "caution": "Some of these results are doubtful; see the notes after them.", "values": {"formation_energy_eV_per_atom": -1.57, "energy_above_hull_meV_per_atom": 0, "cohesive_energy_eV_per_atom": 6.25, "band_gap_eV": 0.0, "states_at_fermi_level_per_eV_per_atom": 0.42, "unenhanced_sommerfeld_coefficient_mJ_per_K2_per_mol_of_atoms": 0.98, "density_g_per_cm3": 11.07, "volume_Å3_per_atom": 17.38, "magnetic_order": "ferromagnetic", "kind_of_order_is_decided_in_this_method": true, "net_moment_μB_per_formula_unit": 3.0, "formation_energy_with_spin_orbit_eV_per_atom": -1.624, "band_gap_with_spin_orbit_eV": 0.0, "states_at_fermi_level_with_spin_orbit_per_eV_per_atom": 0.45, "dimensions_of_bonding": 3, "is_polar": false, "nearest_neighbours_Å": {"U–N": 2.28, "U–As": 2.97}, "neighbours": {"U": "4 N (1 at 2.28 and 3 at 2.29 Å) and 3 As at 2.97 Å", "As": "6 U at 2.97 Å", "N": "4 U (1 at 2.28 and 3 at 2.29 Å)"}, "shortest_distances_of_other_pairs_Å": {"U–U": 3.6}, "lowest_mixture_of_other_formulas": [{"formula": "U16N25", "space_group": "R3", "share_of_atoms": 0.42, "formation_energy_eV_per_atom": -1.674, "structure_is_from": "the Materials Project"}, {"formula": "U4As3N4", "space_group": "C2/m", "share_of_atoms": 0.395, "formation_energy_eV_per_atom": -1.454, "structure_is_from": "our own calculations"}, {"formula": "UAs", "space_group": "R-3m", "share_of_atoms": 0.185, "formation_energy_eV_per_atom": -1.202, "structure_is_from": "the Materials Project"}], "energy_above_that_mixture_meV_per_atom": -70}, "structure": {"cell": {"a": 3.84, "c": 6.803}, "sites": [["U", "2d", "1/3", "2/3", 0.2915], ["As", "1a", 0, 0, 0], ["N", "2d", "1/3", "2/3", 0.6265]], "relaxed_in": "r²SCAN", "before_relaxation": {"source": "a calculated one from the Materials Project", "space_group": "P-3m1", "cell": {"a": 3.837, "c": 6.8}, "sites": [["U", "2d", "1/3", "2/3", 0.2913], ["As", "1a", 0, 0, 0], ["N", "2d", "1/3", "2/3", 0.6271]]}}, "measured": ["The measured ordered moment of its U atoms is 1.6 μB, at 4 K, by neutron diffraction (Leciejewicz et al., Journal of Physics C: Solid State Physics, 1975). In U the orbital moment opposes the spin and is often the larger, so the measured moment can't be compared with a calculated spin, and any nearness of the two is chance. The order that was measured isn't listed here, so this moment says nothing for or against the calculated order.", "The measured direction of the moments is along c, at 4 K, by neutron diffraction (Leciejewicz et al., Journal of Physics C: Solid State Physics, 1975).", "An ordered moment that is measured by neutrons includes the orbital part, and in an antiferromagnet is lowered by zero-point fluctuations of the spins, while a calculated one is the spin within a sphere."], "notes_on_the_results": {"notes": ["Through its 3 As and 4 N, U shares edges with 12 U, and corners with 3 U.", "Learned potentials relaxed some other structures of this formula and put them higher, and DFT didn't calculate them, so one may still be lower. The nearest is in space group I4/mmm, and is estimated to lie about 25 meV per atom higher.", "The relaxed crystal is itself among the listed phases, one from the Materials Project, and the Materials Project or the COD lists a sample in its space group."]}, "run_times": {"relaxation_and_ground_state": ["r²SCAN single point, 8 runs: from 8 s (5 atoms, 576 k-points, light settings) to 64 s (5 atoms, 1,352 k-points, spin-polarised) on 4 vCPUs (AMD EPYC), summing to 4.0 min.", "r²SCAN single point, 6 runs (spin-polarised): from 21 s (10 atoms, 676 k-points) to 91 s (20 atoms, 144 k-points, light settings) on 16 vCPUs, summing to 6.1 min.", "r²SCAN relaxation, 3 runs (spin-polarised): from 40 s (10 atoms, 300 k-points, 7 steps) to 2.1 min (10 atoms, 240 k-points, 8 steps) on 16 vCPUs (AMD EPYC), summing to 3.6 min.", "r²SCAN single point with band energies (5 atoms, 1,352 k-points, bands at 320 k-points, spin-polarised): 24 s on 16 vCPUs (AMD EPYC).", "r²SCAN single point with band energies (5 atoms, 1,352 k-points, bands at 8 k-points, spin-polarised): 60 s on 4 vCPUs (AMD EPYC).", "r²SCAN single point with density of states (5 atoms, 243 k-points, 1,944-point k-mesh for the density of states, spin-polarised): 26 s on 4 vCPUs (AMD EPYC).", "r²SCAN+SOC single point with density of states (5 atoms, 243 k-points, 1,944-point k-mesh for the density of states): 36 s on 16 vCPUs (AMD EPYC).", "Together these used 3.2 vCPU-hours."]}}